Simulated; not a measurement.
{"material": "amorphous Hf₅₈Si₂₉Ti₁₃ oxide", "nominal_atomic_percent": {"Hf": 19.33, "O": 66.67, "Si": 9.67, "Ti": 4.33}, "how_its_cells_were_made": "The learned potential PET-MAD-S 1.6 cooled 6 melts of about 100 atoms (starting temperature 3900 to 4400 K) at 85 to 98 K/ps, with its pressure corrected to DFT's, to 45% of their starting temperature, and then to 300 K in a few ps. VASP, in r²SCAN+rVV10 without spin, then relaxed each glass's atoms and volume at 0 K. Springs kept the hot anions from pairing. So fast a quench leaves more disorder than a real glass has, and the composition may really crystallise or unmix.", "cell": "Number 1 of 6. One cell's values scatter about the glass's.", "atoms_in_the_cell": {"Hf": 19, "O": 66, "Si": 10, "Ti": 4}, "structure": {"method": "A learned potential's quench, last relaxed in r²SCAN+rVV10 by our DFT code.", "cubic_cell_side_angstrom": 10.891, "positions_angstrom": {"Hf": [[4.03, 10.38, 4.23], [1.75, 2.78, 7.69], [4.48, 1.77, 9.82], [10.08, 10.46, 2.79], [7.21, 3.89, 10.34], [1.81, 3.96, 0.81], [6.14, 0.67, 6.6], [9.27, 9.6, 5.93], [4.41, 9.24, 0.78], [1.93, 1.95, 3.9], [4.23, 7.13, 4.01], [3.64, 5.15, 9.31], [5.47, 1.84, 2.65], [2.15, 10.49, 9.71], [7.83, 0.26, 0.52], [0.89, 7.69, 8.84], [1.59, 7.43, 1.31], [7.06, 9.88, 3.46], [6.75, 9.49, 8.86]], "O": [[9.17, 2.82, 5.1], [3.41, 8.06, 2.22], [5.45, 8.75, 4.02], [10.06, 10.88, 7.22], [5.22, 2.14, 0.72], [0.78, 9.32, 2.15], [1.04, 7.41, 3.42], [2.35, 9.19, 7.92], [0.22, 9.7, 9.33], [4.11, 7.61, 6.28], [5.19, 5.63, 8.03], [8.88, 4.34, 9.29], [7.55, 4.8, 1.13], [2.02, 10.77, 3.74], [8.77, 6.16, 6.03], [6.46, 3.47, 3.19], [5.03, 5.99, 2.5], [10.87, 9.49, 4.56], [2.78, 8.69, 4.57], [7.17, 0.81, 2.31], [0.94, 4.17, 9.41], [8.1, 8.22, 4.61], [3.2, 3.36, 10.27], [3.91, 1.54, 3.95], [2.55, 2.97, 2.26], [7.21, 7.61, 8.19], [10.53, 1.34, 9.43], [6.38, 9.86, 10.84], [6.2, 6.53, 5.4], [8.7, 10.72, 4.36], [2.68, 1.27, 8.61], [10.51, 6.02, 8.12], [8.58, 10.37, 9.46], [9.07, 3.53, 2.66], [2.46, 6.57, 8.69], [5.75, 3.16, 8.92], [7.83, 1.66, 7.18], [0.08, 2.97, 0.69], [4.26, 10.29, 6.32], [7.75, 2.08, 10.67], [3.34, 3.94, 7.64], [0.39, 7.16, 10.62], [0.46, 5.94, 5.61], [2.53, 8.76, 10.76], [10.39, 8.11, 6.95], [4.94, 8.65, 8.27], [5.29, 7.53, 0.32], [7.14, 4.21, 6.73], [1.46, 0.75, 0.28], [10.73, 1.47, 3.37], [4.89, 10.51, 2.31], [9.85, 0.56, 0.95], [8.46, 9.57, 1.98], [2.94, 5.57, 4.35], [7.39, 9.89, 6.86], [6.03, 0.37, 4.57], [5.36, 5.04, 10.67], [7.93, 5.72, 3.57], [5.07, 2.34, 6.33], [1.14, 5.49, 1.96], [3.15, 5.89, 0.46], [1.79, 2.21, 5.87], [10.47, 3.46, 7.45], [0.55, 3.74, 3.96], [3.96, 10.83, 10.49], [5.71, 0.4, 8.55]], "Si": [[3.76, 8.96, 7.15], [0.04, 1.48, 0.15], [10.05, 2.92, 3.76], [4.8, 6.11, 0.91], [1.37, 9.07, 3.77], [10.01, 10.79, 8.81], [7.73, 6.65, 4.85], [7.69, 4.38, 2.67], [10.39, 4.47, 8.75], [10.24, 6.54, 6.55]], "Ti": [[5.79, 7.1, 7.23], [5.44, 3.79, 7.21], [8.62, 3.14, 6.76], [1.25, 5.59, 3.94]]}}, "density": {"method": "The volume that VASP's r²SCAN+rVV10 gave after the learned potential's quench.", "known_error": "It was 4% from the measured density (root mean square) in 45 oxide glasses and dense films.", "g_per_cm3": 6.32}, "thermal_conductivity": {"method": "Calculated by the harmonic theory of Allen and Feldman, in r²SCAN+rVV10 without spin, by our plane-wave PAW DFT code. That relaxed the cell's atoms again at its volume, to 0.003 eV/Å, and found its force constants by perturbation theory, at 500 eV and Γ. They were interpolated to 4×4×4 wavevectors, with the long-ranged forces of the Born charges. A mode's diffusivity sums its couplings to the others by the heat flux, and we gave that sum's delta function a Gaussian's standard deviation of 1.3 meV, which is four spacings of the lower half of the modes. The modes have Bose–Einstein statistics, and the structure is frozen at every temperature. Anharmonicity, the long free paths of sound waves, any electrons' heat and a film's interfaces are left out.", "known_error": "It usually reads low, and it failed its check on films. For about 55 bulk oxide glasses at room temperature, it gave a median 0.8 of the measured value, and 0.65 to 1.1 for eight in ten. About a quarter of those were measured as diffusivities, which we multiplied by our own heat capacities. For 19 oxide and nitride films the median was 0.8 too, but that range was 0.5 to 1.6, and it predicted the changes between one laboratory's films no better than assuming none. In–Zn and In–Ga–Zn oxides read 0.45 to 0.75, and no oxide of Hf or Zr could be checked. Other temperatures are nearly unchecked, and the cold values can be much lower still, as Si₃N₄'s was at 100 K.", "at_300_k_w_per_m_k": 0.63, "along_x_y_and_z_at_300_k_w_per_m_k": [0.641, 0.619, 0.63], "by_temperature_w_per_m_k": {"100 K": 0.309, "150 K": 0.424, "200 K": 0.512, "250 K": 0.579, "300 K": 0.63, "400 K": 0.698, "500 K": 0.738, "600 K": 0.763}}, "dielectric_response": {"method": "Perturbation theory in r²SCAN+rVV10 by our DFT code, on a shifted 2×2×2 mesh, with the ions' part from the harmonic modes at Γ. One soft mode can dominate that part in a cell.", "known_error": "These weren't themselves checked against measurements. In 356 oxide cells both constants were a median 2% above those of a method in VASP, whose static constant erred by about 25% against measured oxides. That one was 1.6 to 1.8 times too high for five of nine films with much La or Zr, and only 0.4 to 0.6 of the four highest measured constants, those of Nb₂O₅, SrTa₂O₆, LaLuO₃ and a bismuth borate.", "electronic_dielectric_constant": 3.58, "static_dielectric_constant": 12.0, "mean_born_charges_e": {"Hf": 4.79, "O": -2.18, "Si": 3.58, "Ti": 4.3}}, "run_times": ["r²SCAN+rVV10 relaxation, perturbation theory with a field and Allen–Feldman sums in our DFT code (99 atoms): 686 s on 16 vCPUs (AMD EPYC)."]}